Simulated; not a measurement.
{"formula": "MgHf2ZrN", "space_group": "P4/mmm", "property": "relaxed structure and formation energy", "method": {"name": "r²SCAN", "program": "dft", "known_error": "On compounds other than oxides and halides in our tests, it missed measured formation enthalpies by 0.06 eV per atom and volumes by 1.6% on average. Its competing phases and elements may have used any of our builds. Put on one zero, their energies agreed within 0.13 meV per atom in nine of ten, but about one magnetic run in fifty ended in another state."}, "notes": ["A learned potential took the relaxation's first steps, and DFT finished it. No distortion of lower symmetry was looked for, except any that an order of spins or orbitals brings, so the crystal may be unstable against one.", "The values with spin–orbit coupling rest on a further run, with no atom moved. All the others leave it out.", "The hull is built from a list of measured and predicted phases of these elements, in the same method. Most of those were relaxed by a learned potential and then loosely by DFT, which in a few left the potential's cell as it was.", "In our tests the cohesive energies of 22 transition metals missed by 0.4 eV per atom on average, and a compound carries its elements' errors in proportion.", "The states at the Fermi level are averaged over about 0.1 eV.", "The formation energy is relative to hcp Mg, hcp Hf, ω-Zr (lower in r²SCAN than its usual form) and N₂ molecules.", "Our list of phases has no other structure of this formula, so none was compared."], "structure": {"cell": {"a": 4.426, "c": 4.581}, "sites": [["Mg", "1a", 0, 0, 0], ["Hf", "2e", 0, 0.5, 0.5], ["Zr", "1c", 0.5, 0.5, 0], ["N", "1d", 0.5, 0.5, 0.5]], "relaxed_in": "r²SCAN", "before_relaxation": {"source": "a calculated one from the Alexandria database", "space_group": "P4/mmm", "cell": {"a": 4.44, "c": 4.6}, "sites": [["Mg", "1a", 0, 0, 0], ["Hf", "2e", 0, 0.5, 0.5], ["Zr", "1c", 0.5, 0.5, 0], ["N", "1d", 0.5, 0.5, 0.5]]}}, "values": {"formation_energy_eV_per_atom": -0.74, "energy_above_hull_meV_per_atom": 100, "cohesive_energy_eV_per_atom": 5.72, "band_gap_eV": 0.0, "states_at_fermi_level_per_eV_per_atom": 0.57, "unenhanced_sommerfeld_coefficient_mJ_per_K2_per_mol_of_atoms": 1.35, "density_g_per_cm3": 9.01, "volume_Å3_per_atom": 17.94, "magnetic_order": "none", "formation_energy_with_spin_orbit_eV_per_atom": -0.741, "band_gap_with_spin_orbit_eV": 0.0, "states_at_fermi_level_with_spin_orbit_per_eV_per_atom": 0.6, "dimensions_of_bonding": 3, "is_polar": false, "nearest_neighbours_Å": {"Hf–N": 2.21, "Zr–N": 2.29, "Mg–Zr": 3.13}, "neighbours": {"Mg": "4 Zr at 3.13 Å and 8 Hf at 3.18 Å [cuboctahedron]", "Hf": "2 N at 2.21 Å (180° apart), 4 Hf at 3.13 Å, 4 Mg at 3.18 Å and 4 Zr at 3.18 Å", "Zr": "2 N at 2.29 Å (180° apart), 4 Mg at 3.13 Å and 8 Hf at 3.18 Å", "N": "4 Hf at 2.21 Å and 2 Zr at 2.29 Å [NHf₄Zr₂ octahedron]"}, "lowest_mixture_of_other_formulas": [{"formula": "Hf3N", "space_group": "P6_322", "share_of_atoms": 0.533, "formation_energy_eV_per_atom": -1.051, "structure_is_from": "Alexandria"}, {"formula": "Zr2N", "space_group": "P4_2/mnm", "share_of_atoms": 0.2, "formation_energy_eV_per_atom": -1.38, "structure_is_from": "the Materials Project"}, {"formula": "MgZr", "space_group": "P4/nmm", "share_of_atoms": 0.133, "formation_energy_eV_per_atom": -0.023, "structure_is_from": "OQMD"}, {"formula": "Mg", "share_of_atoms": 0.133}], "energy_above_that_mixture_meV_per_atom": 100}, "notes_on_the_results": {"notes": ["No lower state came from starting with parallel spins. The first, coarse run had moments, which died in the relaxation."]}, "run_times": {"relaxation_and_ground_state": ["The learned potential PET-MAD, first guess at the structure, which DFT may not use (5 atoms): 9 s on 4 vCPUs (AMD EPYC).", "r²SCAN single point, 5 runs (5 atoms): from 3 s (360 k-points, light settings) to 10 s (360 k-points, spin-polarised, light settings) on 4 vCPUs (AMD EPYC), summing to 30 s.", "r²SCAN relaxation, 3 runs (5 atoms, 4 steps): from 10 s to 18 s (both of those: 400 k-points, spin-polarised) on 4 vCPUs, summing to 44 s.", "r²SCAN single point with band energies (5 atoms, 490 k-points, bands at 234 k-points): 16 s on 4 vCPUs (AMD EPYC).", "r²SCAN single point with density of states (5 atoms, 250 k-points, 2,000-point k-mesh for the density of states): 15 s on 4 vCPUs (AMD EPYC).", "r²SCAN+SOC single point with density of states (5 atoms, 250 k-points, 2,000-point k-mesh for the density of states): 14 s on 16 vCPUs (AMD EPYC).", "Together these used 11 vCPU-minutes."]}}